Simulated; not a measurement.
{"formula": "LaOF", "space_group": "P4/nmm", "property": "Seebeck coefficient against doping and temperature", "of": {"carriers": "electrons"}, "method": {"name": "Boltzmann equation at a constant relaxation time, on r²SCAN's bands with spin–orbit coupling", "program": "The DFT code and BoltzTraP2 26.3.1"}, "notes": ["BoltzTraP2 interpolated the bands from 186 k-points that symmetry leaves distinct, and misses further points near the edges by about 1 meV.", "Each mass is that of one parabolic band with as many electrons and the same conductivity or Seebeck coefficient.", "The values without an axis are for grains of all orientations side by side.", "While one sign of carrier conducts, the coefficient depends on how the relaxation time changes with energy, and not on its length. The second set of values has scattering in proportion to the density of states, which in doped crystals missed measurements by more, nearly always falling short, and sometimes had the wrong sign.", "Doping only moves the Fermi level in the static crystal's bands, which is crude at 10²¹ per cm³. Phonon drag and polarons are left out, and whether the crystal can be so doped or so heated isn't calculated.", "The remaining notes are on the crystal's structure and ground state.", "The gap in r²SCAN is typically 20 to 30% too narrow, by our tests."], "caution": "Some of these results are doubtful; see the notes after them.", "structure": {"origin_choice": 2, "cell": {"a": 4.076, "c": 5.827}, "sites": [["La", "2c", 0.25, 0.25, 0.2156], ["O", "2a", 0.75, 0.25, 0], ["F", "2b", 0.75, 0.25, 0.5]], "relaxed_in": "r²SCAN", "starting_structure": "a calculated one from the Materials Project"}, "values": {"net_doping_per_cm3": [1e+18, 1e+19, 1e+20, 1e+21], "seebeck_coefficient_microvolt_per_K": {"300 K": [-769, -571, -374, -184], "600 K": [-842, -644, -445, -249], "900 K": [-873, -675, -476, -278]}, "seebeck_coefficient_with_scattering_by_density_of_states_microvolt_per_K": {"300 K": [-725, -527, -330, -147], "600 K": [-811, -613, -415, -222], "900 K": [-854, -656, -458, -262]}, "seebeck_coefficient_by_axis_microvolt_per_K": {"a": {"300 K": [-774, -576, -378, -188], "600 K": [-843, -644, -446, -249], "900 K": [-871, -673, -474, -275]}, "c": {"300 K": [-739, -541, -343, -150], "600 K": [-836, -637, -440, -249], "900 K": [-889, -690, -492, -297]}}, "conductivity_over_relaxation_time_1e18_per_ohm_m_s": {"300 K": [0.0083, 0.083, 0.83, 8.1], "600 K": [0.0075, 0.075, 0.75, 7.3], "900 K": [0.0066, 0.066, 0.66, 6.5]}, "conductivity_over_relaxation_time_by_axis_1e18_per_ohm_m_s": {"a": {"300 K": [0.011, 0.11, 1.1, 11], "600 K": [0.01, 0.1, 0.99, 9.8], "900 K": [0.0088, 0.088, 0.88, 8.6]}, "c": {"300 K": [0.0033, 0.033, 0.33, 2.9], "600 K": [0.0025, 0.025, 0.25, 2.4], "900 K": [0.0023, 0.023, 0.23, 2.2]}}, "fermi_level_above_the_conduction_band_bottom_eV": {"300 K": [-0.17, -0.11, -0.05, 0.02], "600 K": [-0.39, -0.27, -0.15, -0.02], "900 K": [-0.63, -0.45, -0.27, -0.09]}, "conductivity_mass_in_electron_masses": {"300 K": [3.4, 3.4, 3.4, 3.5], "600 K": [3.8, 3.8, 3.8, 3.9], "900 K": [4.2, 4.2, 4.3, 4.3]}, "seebeck_mass_in_electron_masses": {"300 K": [8.5, 8.5, 8.5, 8.3], "600 K": [7.4, 7.4, 7.4, 7.2], "900 K": [6.3, 6.3, 6.3, 6.1]}, "highest_power_factor_over_relaxation_time_1e10_W_per_m_K2_s": {"300 K": 27, "600 K": 45, "900 K": 50}, "doping_at_that_power_factor_per_cm3": {"300 K": 1e+21, "600 K": 1e+21, "900 K": 1e+21}, "seebeck_coefficient_at_that_power_factor_microvolt_per_K": {"300 K": -184, "600 K": -249, "900 K": -278}, "gap_of_these_bands_eV": 5.05}, "ground_state": {"method": "r²SCAN", "program": "dft", "energy_above_hull_meV_per_atom": 0, "magnetic_order": "none"}, "notes_on_the_results": {"notes": ["The bands have a gap of 5.05 eV, against a gap of 5.05 eV without spin–orbit coupling. r²SCAN puts empty f bands too low and filled ones too high, so these results would be unreliable if the narrow f bands of La lay near a band edge, which this calculation doesn't tell.", "Within 0.3 eV of their bottom, the conduction bands have minima at A (one valley, shared by 2 bands). Valleys with a barrier of under 15 meV between them count as one.", "The highest power factor is sought among the dopings of 10¹⁷ to 10²¹ per cm³ that give the coefficient the carriers' own sign, and leave the Fermi level within 0.5 eV of the gap. At 300, 600 and 900 K it is still rising at one of those limits."], "on_the_method": {"known_error": "In our only tests with gaps over 1 eV in r²SCAN, on three oxides and TiCoSb, whose gaps reach 2.2 eV, it fell short of all 14 measured coefficients, typically by a third."}}, "run_times": {"this_property": ["r²SCAN+SOC single point with band energies, 2 runs (6 atoms, 96 k-points): 9 s (bands at 9 k-points) and 14 s (bands at 50 k-points) on 4 vCPUs (AMD EPYC).", "r²SCAN+SOC single point with band energies (6 atoms, 96 k-points, bands at 163 k-points): 9 s on 16 vCPUs (AMD EPYC).", "BoltzTraP2, band interpolation and Boltzmann transport (6 atoms, 12 bands, 186 irreducible k-points): 12 s on 4 vCPUs (AMD EPYC).", "BoltzTraP2, band interpolation and search for valleys (6 atoms, 12 bands, 186 irreducible k-points): 4 s on 4 vCPUs (AMD EPYC).", "Together these used 5.0 vCPU-minutes."]}}